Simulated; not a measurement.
{"material": "amorphous SiO₂/largely crystalline HfO₂ with an oxide layer of 75% B and 25% Ce", "family": "dipole layers between amorphous silica and largely crystalline hafnia", "design": {"dopant": "B", "codopant": "Ce", "share": 25}, "added_cations_1e14_per_cm2": {"B": 5.44, "Ce": 1.81}, "method": "Learned potentials made this structure. NEP89 quenched the two films, and PET-MAD relaxed them, and then, with every mass set to 25 u, melted the middle of the stack at 5000 K, held it at 3200 K for 4.5 ps, cooled it to 1400 K in 9 ps and then to 100 K, and relaxed it. r²SCAN at 500 eV (PAW, Γ point, dipole correction) then relaxed it for up to 12 steps, towards 0.12 eV/Å. Atoms tagged 0 stayed where the potentials put them, and those tagged 2 moved as one body. The undoped stacks' and crystalline oxides' values were calculated beforehand in the DFT code, with the same PAW files. A threshold shift is the vacuum step of a blank, which is the same stack with a layer of HfO₂, less this stack's.", "check_against_measurements": "This method missed its check: for six elements, differences between mean shifts were 0.32 V off, where 0.25 was allowed and predicting no change gives 0.44. That supports a large change's direction, and not its size. The other quantities are unchecked. No measured shift was compared for B. No measured shift was compared for Ce.", "limits": "There is no silicon channel, gate metal or fixed charge, and the layer was put at the interface by hand. The potentials have no explicit long-range electrostatics. PET-MAD's energies favour large dipoles more than r²SCAN's do, so it probably exaggerates differences between layers. The slab's free faces can set its gap. The melt's height is fixed by an assumed volume for each oxide, which the added thickness mostly repeats.", "note": "This is one small glass. Its step scatters from glass to glass by 0.6 to 1.2 V, depending on the layer, so only the mean of many is a prediction. A state's shares are as the DFT code divides it among the atoms, and another division would give other shares.", "zero_of_the_shifts": "The blank only adds HfO₂ to HfO₂, which should shift nothing, yet its vacuum step lies 0.26 ± 0.05 V from that of the stack with no layer, for an unknown cause. So the zero of these shifts is unsure by about that much, and those from the blank were mostly more negative than the measured ones.", "threshold_shift_of_all_cells_V": {"mean": -0.508, "standard_error": 0.073, "cells": 122, "mean_from_the_stack_with_no_layer": -0.241}, "r2SCAN": {"vacuum_step_hafnia_less_silica_eV": -1.454, "slab_gap_eV": 1.475, "highest_filled_state_shares": {"O": 0.95, "Si": 0.0, "Hf": 0.05, "Ce": 0.0, "B": 0.0}, "lowest_empty_state_shares": {"O": 0.03, "Si": 0.0, "Hf": 0.0, "Ce": 0.97, "B": 0.0}, "threshold_shift_V": 0.687, "largest_force_left_eV_per_angstrom": 0.097, "dopants": {"B": {"effective_coordination_number": 2.97, "oxygen_bond_angstrom": 1.375, "share_of_its_oxygens_on_Si": 0.29, "share_of_its_oxygens_on_Hf": 0.71}, "Ce": {"effective_coordination_number": 4.07, "oxygen_bond_angstrom": 2.171, "share_of_its_oxygens_on_Si": 0.62, "share_of_its_oxygens_on_Hf": 0.38}}, "Si_O_Si_bridges": 39, "oxygens_on_one_Si": 18, "O_O_bonds": 0}, "structure_from_the_learned_potentials": {"cell_angstrom": [10.5, 10.5, 29.0], "elements": "O Si Si O O Si Si O O Si O O O O O O Si Si O O O O O Si O O O O O Si O O Si Si Si O O O O O Si O Si O O Si O Si O O O O O O Si Si Si O Si O Si O O O O O Si Si Si O O O O O Hf O O O O O Hf O Hf O Hf O O O O Hf O O O O O Hf O Hf Hf O Hf O O Hf Hf O O O O Hf O O Hf O O Hf Hf O Hf Hf O Hf Hf O O O Hf O O O O Hf O Hf O O Hf Hf O O O O O O O O O Ce B O O B B O O O B B O Ce B O O O O", "tags": "100010010110110111110011000011111010011100101100100110011100101100100111222212212121221211222221122221211212112212211212111111212112211222111111111111111111111111111", "positions_angstrom": [[1.474, 3.628, 10.858], [0.858, 0.258, 6.666], [0.683, 7.931, 6.318], [0.767, 7.976, 7.948], [10.283, 1.76, 12.6], [5.648, 7.048, 6.572], [1.409, 3.101, 6.731], [6.124, 7.365, 11.833], [6.904, 7.275, 5.52], [3.472, 5.968, 15.348], [0.0, 8.902, 12.449], [8.52, 2.298, 8.193], [9.278, 1.616, 15.933], [5.308, 8.994, 15.543], [2.857, 6.079, 8.037], [4.31, 9.154, 11.3], [6.622, 5.969, 12.511], [8.588, 0.325, 16.679], [8.636, 7.861, 11.067], [2.013, 8.882, 10.178], [10.346, 3.455, 6.472], [1.143, 9.414, 5.784], [3.777, 5.487, 13.85], [9.418, 9.242, 11.296], [4.306, 6.373, 5.916], [8.108, 4.556, 6.972], [7.948, 8.412, 7.605], [8.141, 2.042, 5.72], [8.509, 10.482, 11.761], [7.547, 2.517, 9.534], [10.352, 5.786, 10.691], [2.357, 6.075, 10.787], [5.36, 8.091, 10.604], [8.178, 8.204, 5.984], [8.725, 1.574, 12.164], [1.36, 10.481, 8.188], [1.685, 6.778, 5.79], [3.261, 1.755, 10.001], [6.273, 9.062, 9.627], [2.214, 8.225, 12.787], [8.206, 0.493, 6.274], [6.148, 6.028, 7.72], [1.156, 5.142, 11.386], [6.993, 0.261, 7.368], [2.182, 2.54, 18.211], [2.682, 9.256, 11.606], [1.627, 2.932, 8.318], [8.802, 3.104, 6.797], [10.063, 9.572, 9.848], [5.395, 8.51, 7.302], [6.852, 3.969, 9.223], [8.541, 2.5, 10.83], [4.582, 6.922, 9.81], [9.749, 0.4, 6.788], [2.838, 5.842, 6.443], [2.503, 3.119, 9.671], [8.847, 6.31, 10.69], [8.012, 5.514, 11.824], [6.639, 9.308, 8.037], [1.596, 1.596, 6.098], [4.568, 4.169, 13.341], [2.412, 4.269, 6.158], [9.458, 9.512, 16.378], [6.331, 1.537, 9.96], [9.667, 7.594, 5.794], [8.064, 9.692, 5.279], [3.394, 5.855, 9.549], [0.899, 9.18, 9.039], [7.376, 5.182, 8.289], [8.324, 6.108, 9.186], [7.766, 3.423, 15.864], [3.688, 4.256, 9.563], [4.645, 6.574, 21.91], [4.315, 8.324, 23.721], [3.166, 10.074, 23.295], [7.124, 4.824, 23.674], [3.358, 7.57, 15.423], [9.568, 8.327, 23.718], [7.166, 10.078, 21.715], [5.269, 0.836, 13.375], [0.502, 1.324, 22.188], [7.737, 1.944, 13.374], [5.759, 4.824, 22.196], [0.555, 7.622, 14.417], [3.169, 3.074, 23.292], [1.871, 4.83, 23.671], [1.038, 10.439, 14.589], [7.172, 6.568, 21.713], [6.083, 4.967, 20.076], [6.985, 9.951, 19.455], [4.642, 3.074, 21.902], [4.641, 10.077, 21.91], [9.893, 6.578, 21.905], [1.87, 1.324, 23.661], [9.567, 4.83, 23.721], [1.685, 10.23, 19.575], [3.084, 9.684, 16.149], [8.422, 6.575, 23.298], [5.757, 1.327, 22.2], [9.565, 1.32, 23.716], [8.42, 3.076, 23.303], [5.994, 8.166, 20.042], [1.917, 3.078, 21.708], [4.898, 5.368, 18.403], [6.233, 1.775, 14.762], [7.172, 3.075, 21.717], [4.738, 5.554, 16.311], [9.893, 3.078, 21.913], [0.501, 1.284, 20.059], [0.138, 3.093, 19.227], [9.887, 10.075, 21.9], [7.126, 8.324, 23.667], [1.202, 6.535, 19.193], [1.917, 10.072, 21.708], [1.921, 6.574, 21.708], [6.825, 3.056, 19.522], [3.266, 0.972, 17.193], [4.311, 1.329, 23.721], [6.844, 5.216, 15.859], [3.169, 6.574, 23.296], [7.139, 0.044, 15.821], [0.857, 9.141, 16.047], [0.312, 5.493, 14.863], [2.571, 0.273, 12.156], [2.024, 2.303, 15.914], [0.989, 8.343, 19.954], [0.508, 4.829, 22.194], [0.496, 7.105, 17.194], [1.874, 8.326, 23.665], [9.085, 6.026, 16.166], [3.474, 0.201, 19.017], [8.42, 10.074, 23.297], [7.123, 1.329, 23.676], [7.561, 6.903, 19.633], [6.689, 6.212, 17.792], [4.313, 4.82, 23.715], [0.506, 8.328, 22.19], [5.755, 8.326, 22.196], [9.373, 6.271, 18.61], [5.539, 3.558, 18.045], [0.622, 4.821, 20.053], [6.146, 1.28, 20.057], [8.695, 3.288, 19.109], [1.224, 10.332, 17.637], [6.032, 9.546, 17.721], [0.397, 3.637, 17.287], [0.904, 5.182, 12.99], [4.729, 1.247, 11.414], [0.91, 8.244, 13.218], [5.563, 4.769, 12.195], [2.053, 5.312, 15.743], [6.103, 9.728, 16.411], [9.037, 2.924, 15.548], [4.908, 1.368, 16.256], [5.559, 3.716, 14.592], [3.051, 6.089, 18.729], [1.53, 2.908, 17.044], [9.711, 6.496, 17.312], [8.19, 0.598, 18.205], [1.526, 1.7, 13.641], [3.973, 8.761, 15.702], [3.647, 2.967, 12.81], [6.869, 6.115, 14.128], [8.455, 8.598, 19.556], [9.943, 3.663, 14.846]]}, "structure_after_r2SCAN": {"cell_angstrom": [10.5, 10.5, 29.0], "elements": "O Si Si O O Si Si O O Si O O O O O O Si Si O O O O O Si O O O O O Si O O Si Si Si O O O O O Si O Si O O Si O Si O O O O O O Si Si Si O Si O Si O O O O O Si Si Si O O O O O Hf O O O O O Hf O Hf O Hf O O O O Hf O O O O O Hf O Hf Hf O Hf O O Hf Hf O O O O Hf O O Hf O O Hf Hf O Hf Hf O Hf Hf O O O Hf O O O O Hf O Hf O O Hf Hf O O O O O O O O O Ce B O O B B O O O B B O Ce B O O O O", "tags": "100010010110110111110011000011111010011100101100100110011100101100100111222212212121221211222221122221211212112212211212111111212112211222111111111111111111111111111", "positions_angstrom": [[1.524, 3.668, 10.827], [0.858, 0.258, 6.666], [0.683, 7.931, 6.318], [0.767, 7.976, 7.948], [10.43, 1.599, 12.306], [5.648, 7.048, 6.572], [1.409, 3.101, 6.731], [6.203, 7.25, 11.792], [6.904, 7.275, 5.52], [3.754, 6.064, 15.113], [-0.033, 8.842, 12.41], [8.52, 2.298, 8.193], [9.588, 1.569, 15.676], [5.55, 9.027, 15.235], [2.857, 6.079, 8.037], [4.373, 9.052, 11.276], [6.785, 5.86, 12.431], [8.841, 0.315, 16.415], [8.634, 7.846, 10.965], [2.052, 8.872, 10.132], [10.346, 3.455, 6.472], [1.143, 9.414, 5.784], [4.054, 5.549, 13.625], [9.405, 9.213, 11.256], [4.306, 6.373, 5.916], [8.108, 4.556, 6.972], [7.948, 8.412, 7.605], [8.141, 2.042, 5.72], [8.478, 10.447, 11.703], [7.551, 2.522, 9.498], [10.505, 5.915, 10.654], [2.51, 6.077, 10.774], [5.443, 8.012, 10.584], [8.178, 8.204, 5.984], [8.831, 1.522, 12.043], [1.36, 10.481, 8.188], [1.685, 6.778, 5.79], [3.24, 1.737, 9.996], [6.316, 9.04, 9.631], [2.216, 8.182, 12.682], [8.206, 0.493, 6.274], [6.148, 6.028, 7.72], [1.273, 5.197, 11.353], [6.993, 0.261, 7.368], [2.445, 2.629, 17.929], [2.753, 9.206, 11.544], [1.627, 2.932, 8.318], [8.802, 3.104, 6.797], [10.08, 9.594, 9.842], [5.395, 8.51, 7.302], [6.852, 3.969, 9.223], [8.536, 2.496, 10.784], [4.692, 6.868, 9.739], [9.749, 0.4, 6.788], [2.838, 5.842, 6.443], [2.533, 3.121, 9.64], [8.96, 6.312, 10.609], [8.183, 5.462, 11.732], [6.639, 9.308, 8.037], [1.596, 1.596, 6.098], [4.734, 4.131, 13.216], [2.412, 4.269, 6.158], [9.71, 9.48, 16.23], [6.355, 1.501, 9.854], [9.667, 7.594, 5.794], [8.064, 9.692, 5.279], [3.484, 5.827, 9.504], [0.899, 9.18, 9.039], [7.376, 5.182, 8.289], [8.416, 6.063, 9.124], [8.047, 3.356, 15.589], [3.746, 4.22, 9.496], [4.938, 6.674, 21.606], [4.608, 8.423, 23.417], [3.46, 10.173, 22.991], [7.417, 4.924, 23.371], [3.541, 7.668, 15.156], [9.861, 8.426, 23.414], [7.46, 10.177, 21.412], [5.467, 0.918, 13.252], [0.796, 1.424, 21.885], [8.01, 1.962, 13.334], [6.052, 4.923, 21.893], [0.632, 7.558, 14.322], [3.462, 3.173, 22.989], [2.165, 4.929, 23.367], [1.155, 10.456, 14.393], [7.466, 6.668, 21.41], [6.328, 5.0, 19.784], [7.185, 10.066, 19.144], [4.936, 3.174, 21.598], [4.934, 10.176, 21.607], [10.187, 6.677, 21.601], [2.163, 1.424, 23.357], [9.86, 4.929, 23.418], [1.933, 10.303, 19.297], [3.349, 9.823, 15.761], [8.716, 6.674, 22.994], [6.051, 1.426, 21.896], [9.858, 1.419, 23.413], [8.714, 3.175, 22.999], [6.243, 8.264, 19.764], [2.21, 3.178, 21.405], [5.234, 5.634, 18.162], [6.466, 1.81, 14.642], [7.466, 3.174, 21.413], [5.011, 5.739, 16.1], [10.186, 3.178, 21.609], [0.785, 1.382, 19.754], [0.491, 3.186, 18.916], [10.18, 10.174, 21.596], [7.419, 8.423, 23.363], [1.524, 6.625, 18.962], [2.21, 10.171, 21.404], [2.215, 6.673, 21.405], [7.165, 3.164, 19.166], [3.521, 1.004, 16.933], [4.605, 1.428, 23.417], [7.106, 5.14, 15.799], [3.462, 6.673, 22.992], [7.418, 0.008, 15.539], [1.098, 9.148, 15.805], [0.562, 5.442, 14.855], [2.7, 0.22, 12.105], [2.31, 2.373, 15.632], [1.231, 8.431, 19.678], [0.801, 4.928, 21.89], [0.734, 7.023, 16.956], [2.167, 8.426, 23.361], [9.282, 5.923, 16.065], [3.732, 0.248, 18.748], [8.714, 10.173, 22.993], [7.416, 1.428, 23.372], [7.879, 7.064, 19.376], [6.966, 6.488, 17.577], [4.607, 4.919, 23.412], [0.8, 8.427, 21.886], [6.048, 8.425, 21.893], [9.628, 6.324, 18.463], [6.17, 3.925, 17.526], [0.969, 4.893, 19.76], [6.401, 1.426, 19.726], [9.043, 3.352, 18.825], [1.507, 10.356, 17.364], [6.302, 9.504, 17.423], [0.751, 3.842, 16.956], [1.087, 5.205, 12.951], [4.791, 1.196, 11.305], [0.917, 8.181, 13.114], [5.796, 4.605, 12.075], [2.392, 5.348, 15.561], [6.385, 9.694, 16.114], [9.298, 2.853, 15.243], [5.251, 1.41, 16.223], [5.656, 3.669, 14.502], [3.369, 6.303, 18.464], [1.844, 3.029, 16.74], [9.945, 6.462, 17.153], [8.383, 0.708, 17.904], [1.616, 1.757, 13.436], [4.21, 8.848, 15.378], [3.743, 2.975, 12.695], [7.058, 5.995, 14.032], [8.708, 8.774, 19.25], [10.234, 3.576, 14.566]]}, "run_times": ["melt and quench of 2 cells with the learned potential PET-MAD, 64 runs (165 atoms): 2,127 to 4,550 s each on 4 vCPUs (AMD EPYC, Intel Xeon).", "r²SCAN relaxation, 126 runs (165 atoms): 375 to 9,217 s each on 16 vCPUs (AMD EPYC, Intel Xeon).", "HSE06 single point, 3 runs (165 atoms): 893 to 955 s each on 16 vCPUs (Intel Xeon).", "r²SCAN relaxation, with no result as it passed its time limit: 21,604 s on 16 vCPUs (Intel Xeon)."]}